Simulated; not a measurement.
{"formula": "V2O5", "space_group": "Pmmn", "property": "relaxed structure and ground state", "method": {"name": "SCAN", "program": "VASP 6.6.1", "in_general": "The crystal is relaxed with density functional theory in VASP, a plane-wave PAW code, using SCAN, a meta-GGA functional, with spin. DFT starts from a learned potential's guess (PET-MAD or PET-OMat) where that lies near the starting structure, and from the starting structure too where the guess goes far. A few collinear magnetic orders are tried wherever a moment survives, and the relaxation keeps the starting symmetry unless such an order lowers it. All this is at 0 K, for perfectly ordered crystals, without zero-point energy, spin–orbit coupling, a Hubbard U or long-range dispersion forces. VASP gives the energies, forces and stresses, and our own optimiser moves the atoms and the cell, with the stress corrected for the finite cutoff."}, "values": {"volume_Å3_per_atom": 12.53, "density_g_per_cm3": 3.44, "formation_energy_eV_per_atom": -2.503, "band_gap_eV": 2.14, "least_direct_gap_eV": 2.42, "magnetic_order": "none"}, "structure": {"origin_choice": 2, "cell": {"a": 3.538, "b": 11.522, "c": 4.303}, "sites": [["V", "4e", 0.25, 0.1016, 0.1123], ["O", "2a", 0.25, 0.25, 1.0059], ["O", "4e", 0.25, 0.1033, 0.4781], ["O", "4e", 0.25, 0.5686, 0.9952]], "relaxed_in": "SCAN", "starting_structure": "a measured one from the Crystallography Open Database", "before_relaxation": {"space_group": "Pmmn", "origin_choice": 2, "cell": {"a": 3.564, "b": 11.512, "c": 4.368}, "sites": [["V", "4e", 0.25, 0.1012, 0.1083], ["O", "2a", 0.25, 0.25, 0.999], ["O", "4e", 0.25, 0.1043, 0.469], ["O", "4e", 0.25, 0.5689, 0.997]]}}, "measured": ["Measured at 292 K: a = 3.564 Å, b = 11.512 Å and c = 4.368 Å (Enjalbert and Galy, Acta Crystallographica C, 1986; COD 2020756). The relaxed volume is 2.1% smaller. In the measured cell, the relaxed fractional coordinates put every atom within 0.05 Å of its measured place."], "notes_on_the_results": {"notes": ["Relaxed V₂O₅: space group Pmmn, 14 atoms in the primitive cell, 12.53 Å³ per atom, 3.44 g/cm³", "Neighbours: V has 5 O (1 at 1.57 and 4 at 1.77 to 2.02 Å) [distorted VO₅ square pyramid; 1 more O at 2.73 Å]. O1 has 2 V at 1.77 Å (150° apart). O2 has 1 V at 1.57 Å. O3 has 3 V (2 at 1.87 and 1 at 2.02 Å). The shortest V–V distance is 3.09 Å.", "The strongest bonds, judged by their lengths, form layers, and the shortest contact between those is V–O at 2.73 Å. The longer bonds between the layers would make it count as three-dimensional if all were about 0.1 Å shorter, so calling it layered says little about how firmly the layers hold.", "Formation energy: −2.503 eV per atom, from bcc V (space group Im-3m, ferromagnetic in SCAN, unlike the real metal) and O₂ molecules.", "Magnetism: no moments survive from a start with parallel spins.", "Band gap (SCAN): 2.14 eV, indirect, from a point near k = (0.45, 0, 0.5) to Γ. The least direct gap is 2.42 eV, at the zone-boundary point k = (0, 0, 0.5). Here k is in the reciprocal axes of the conventional cell."]}, "run_times": {"this_calculation": ["VASP, SCAN single point (14 atoms, 24 k-points, spin-polarised, light settings): 5.1 min on 4 vCPUs (AMD EPYC).", "The learned potential PET-OMat, finite-difference Hessian to precondition DFT's relaxation, 3 runs (14 atoms): 9 to 11 s each on 4 vCPUs (Intel Xeon), summing to 31 s.", "VASP, SCAN relaxation, 3 runs (14 atoms): from 3.8 min (32 k-points, 3 steps) to 10 min (24 k-points, 10 steps) on 16 vCPUs (AMD EPYC), summing to 23 min.", "VASP, SCAN single point with band energies (14 atoms, 48 k-points, bands at 109 k-points): 8.2 min on 16 vCPUs (AMD EPYC).", "Together these used 8.7 vCPU-hours."]}}